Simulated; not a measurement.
{"formula": "ErPO4", "space_group": "I4_1/amd", "property": "relaxed structure and ground state", "method": {"name": "rev-vdW-DF2", "program": "VASP 6.6.1", "in_general": "The crystal is relaxed with density functional theory in VASP, a plane-wave PAW code, using rev-vdW-DF2, a nonlocal van der Waals functional, with spin. DFT starts from a learned potential's guess (PET-MAD or PET-OMat) where that lies near the starting structure, and from the starting structure too where the guess goes far. A few collinear magnetic orders are tried wherever a moment survives, and the relaxation keeps the starting symmetry unless such an order lowers it. All this is at 0 K, for perfectly ordered crystals, without zero-point energy, spin–orbit coupling or a Hubbard U. VASP gives the energies, forces and stresses, and our own optimiser moves the atoms and the cell, with the stress corrected for the finite cutoff.", "caveats": ["Holding 4f in the core can leave false steps in formation energy against La and Lu, which keep it in the valence. We haven't measured them in rev-vdW-DF2. A frozen 4f shell overstates the lanthanides' contraction. In our r²SCAN tests against measured cells, insulators' volumes were typically 2% too large with Pr or Nd and 1 to 2% too small with Dy to Tm, against 0.5% too large with Y, La or Lu.", "Our PAW files hold the 4f electrons of Er in the core, as those of a trivalent ion, so its 4f moments and levels are left out unless a method treats that shell by name."]}, "notes": ["Er is calculated as trivalent, with its 4f electrons held in the core, so their moment and levels are left out.", "Holding 4f in the core can leave false steps in formation energy against La and Lu, which keep it in the valence. We haven't measured them in rev-vdW-DF2. A frozen 4f shell overstates the lanthanides' contraction. In our r²SCAN tests against measured cells, insulators' volumes were typically 2% too large with Pr or Nd and 1 to 2% too small with Dy to Tm, against 0.5% too large with Y, La or Lu."], "values": {"volume_Å3_per_atom": 11.74, "density_g_per_cm3": 6.18, "formation_energy_eV_per_atom": -3.187, "band_gap_eV": 6.01, "least_direct_gap_eV": 6.01, "magnetic_order_without_4f_moments": "none"}, "structure": {"origin_choice": 2, "cell": {"a": 6.851, "c": 6.004}, "sites": [["Er", "4a", 0, 0.75, 0.125], ["P", "4b", 0, 0.25, 0.375], ["O", "16h", 0, 0.0735, 0.2131]], "relaxed_in": "rev-vdW-DF2", "starting_structure": "a measured one from the Crystallography Open Database", "before_relaxation": {"space_group": "I4_1/amd", "origin_choice": 2, "cell": {"a": 6.851, "c": 5.997}, "sites": [["Er", "4a", 0, 0.75, 0.125], ["P", "4b", 0, 0.25, 0.375], ["O", "16h", 0, 0.0743, 0.216]]}}, "measured": ["Measured at an unlisted temperature: a = 6.851 Å and c = 5.997 Å (Ni et al., American Mineralogist 80, 21, 1995; COD 9001658). The relaxed volume is 0.1% larger. In the measured cell, the relaxed fractional coordinates put every atom within 0.02 Å of its measured place."], "notes_on_the_results": {"notes": ["Relaxed ErPO₄: space group I4_1/amd, 12 atoms in the primitive cell, 11.74 Å³ per atom, 6.18 g/cm³", "Neighbours: Er has 8 O (4 at 2.28 and 4 at 2.36 Å) [distorted ErO₈ triangular dodecahedron]. P has 4 O at 1.55 Å. O has 1 P at 1.55 Å and 2 Er at 2.28 and 2.36 Å. The shortest Er–Er distance is 3.74 Å.", "Formation energy: −3.187 eV per atom, from hcp Er (space group P6_3/mmc), black P (space group Cmce; measured enthalpies usually start from red P or else from white P, which lies higher) and O₂ molecules.", "Magnetism: no moments survive from a start with parallel spins. Er's 4f moment is left out, since its 4f electrons are held in the core.", "Band gap (rev-vdW-DF2): 6.01 eV, direct, at Γ."]}, "run_times": {"this_calculation": ["VASP, rev-vdW-DF2 single point, 2 runs (12 atoms): 46 s (144 k-points) and 69 s (32 k-points, spin-polarised, light settings) on 16 vCPUs.", "The learned potential PET-OMat, finite-difference Hessian to precondition DFT's relaxation (12 atoms): 7 s on 4 vCPUs (AMD EPYC).", "VASP, rev-vdW-DF2 relaxation (12 atoms, 32 k-points, 3 steps): 83 s on 16 vCPUs (AMD EPYC).", "VASP, rev-vdW-DF2 single point with band energies (12 atoms, 4×4×4 k-mesh, bands at 53 k-points): 49 s on 16 vCPUs (AMD EPYC).", "Together these used 66 vCPU-minutes."]}}